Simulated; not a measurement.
{"material": "amorphous SiO₂/largely crystalline HfO₂ with an oxide layer of 75% Yb and 25% Ti", "family": "dipole layers between amorphous silica and largely crystalline hafnia", "design": {"dopant": "Ti", "codopant": "Yb", "share": 75}, "added_cations_1e14_per_cm2": {"Ti": 1.81, "Yb": 5.44}, "method": "Learned potentials made this structure. NEP89 quenched the two films, and PET-MAD relaxed them, and then, with every mass set to 25 u, melted the middle of the stack at 5000 K, held it at 3200 K for 4.5 ps, cooled it to 1400 K in 9 ps and then to 100 K, and relaxed it. r²SCAN in VASP at 420 eV (PAW, Γ point, dipole correction) then relaxed it for up to 12 steps, towards 0.12 eV/Å. Atoms tagged 0 stayed where the potentials put them, and those tagged 2 moved as one body. A threshold shift is the vacuum step of a blank, which is the same stack with a layer of HfO₂, less this stack's. The learned potential is poor for open 4f shells, so it melted Lu in place of Yb, and only the DFT relaxation tells the two apart. There Yb is trivalent, with its 4f electrons held in the core, so their levels are left out of the gap. Our DFT code has no PAW file of Eu, Gd or Yb with 4f in the core, so VASP calculated these cells. The undoped ones are our DFT code's.", "check_against_measurements": "This method missed its check: for six elements, differences between mean shifts were 0.32 V off, where 0.25 was allowed and predicting no change gives 0.44. That supports a large change's direction, and not its size. The other quantities are unchecked. Measured with Ti alone, in other stacks: about +0.25 V for 1 nm of its oxide (Maeng et al., Applied Physics Letters 96, 082905, 2010). No measured shift was compared for Yb.", "limits": "There is no silicon channel, gate metal or fixed charge, and the layer was put at the interface by hand. The potentials have no explicit long-range electrostatics. PET-MAD's energies favour large dipoles more than r²SCAN's do, so it probably exaggerates differences between layers. The slab's free faces can set its gap. The melt's height is fixed by an assumed volume for each oxide, which the added thickness mostly repeats.", "note": "This is one small glass. Its step scatters from glass to glass by 0.6 to 1.2 V, depending on the layer, so only the mean of many is a prediction. A state's shares are of its weight inside VASP's PAW spheres, and another division would give other shares.", "zero_of_the_shifts": "The blank only adds HfO₂ to HfO₂, which should shift nothing, yet its vacuum step lies 0.26 ± 0.05 V from that of the stack with no layer, for an unknown cause. So the zero of these shifts is unsure by about that much, and those from the blank were mostly more negative than the measured ones. This layer's mean shift is negative from the blank and positive from the stack with no layer, so the calculation doesn't show which way it moves a threshold.", "threshold_shift_of_all_cells_V": {"mean": -0.137, "standard_error": 0.068, "cells": 126, "mean_from_the_stack_with_no_layer": 0.123}, "r2SCAN": {"vacuum_step_hafnia_less_silica_eV": -0.723, "slab_gap_eV": 3.433, "highest_filled_state_shares": {"O": 0.92, "Si": 0.0, "Hf": 0.02, "Yb": 0.05, "Ti": 0.0}, "lowest_empty_state_shares": {"O": 0.1, "Si": 0.0, "Hf": 0.08, "Yb": 0.02, "Ti": 0.8}, "threshold_shift_V": -0.284, "largest_force_left_eV_per_angstrom": 0.132, "dopants": {"Ti": {"effective_coordination_number": 4.86, "oxygen_bond_angstrom": 1.919, "share_of_its_oxygens_on_Si": 0.0, "share_of_its_oxygens_on_Hf": 1.0}, "Yb": {"effective_coordination_number": 5.22, "oxygen_bond_angstrom": 2.196, "share_of_its_oxygens_on_Si": 0.42, "share_of_its_oxygens_on_Hf": 0.71}}, "Si_O_Si_bridges": 40, "oxygens_on_one_Si": 15, "O_O_bonds": 0}, "structure_from_the_learned_potentials": {"cell_angstrom": [10.5, 10.5, 29.0], "elements": "O Si O Si O O O O O O Si O Si O O O O Si O Si O O O Si O O Si O O O O Si Si Si O O Si O Si O O O O O O O Si Si Si O Si O Si Si O Si O O O O Si O Si Si O O O O O O Si O O Hf O O Hf Hf Hf Hf O Hf O O Hf O Hf Hf Hf Hf O Hf O O O Hf O O Hf Hf O O O O O O O O O O O Hf Hf O O O O O Hf O Hf Hf O Hf Hf O O O Hf O O O O O O O Hf O O O O O O O O O O Yb O Yb O O Yb O Yb Yb O O Ti O Yb Ti O O O", "tags": "011100111010010010100100011001100000111000110001110100000111101111111011211212222112122221111221122112222122121211212221211211122221121111121211111111111111111111111", "positions_angstrom": [[3.092, 1.121, 7.602], [2.75, 9.221, 10.632], [5.432, 5.917, 9.658], [4.269, 8.85, 16.135], [2.183, 6.984, 5.81], [3.866, 6.94, 7.851], [1.763, 2.288, 9.478], [1.942, 7.882, 10.962], [2.89, 10.057, 12.012], [9.058, 6.115, 8.52], [6.022, 2.152, 11.214], [5.565, 9.463, 7.443], [1.804, 0.98, 8.567], [0.204, 6.135, 10.535], [3.583, 2.873, 5.788], [0.832, 9.074, 6.449], [7.761, 3.841, 15.568], [8.568, 6.41, 7.009], [4.342, 8.958, 10.227], [7.041, 9.083, 8.005], [3.903, 4.361, 8.085], [9.597, 8.386, 9.575], [1.005, 6.893, 8.122], [4.42, 4.039, 6.57], [9.868, 6.897, 6.12], [3.862, 7.3, 15.766], [5.623, 9.746, 10.811], [9.535, 0.22, 5.441], [8.294, 2.97, 8.07], [9.901, 3.025, 10.227], [9.408, 9.853, 17.831], [8.001, 0.454, 5.974], [0.483, 0.132, 6.176], [3.167, 1.306, 5.996], [6.786, 10.088, 5.236], [8.024, 4.979, 6.387], [1.709, 6.194, 11.193], [6.699, 5.51, 12.07], [7.701, 6.554, 12.834], [7.524, 7.674, 7.251], [7.779, 2.079, 5.795], [0.487, 0.898, 7.622], [7.031, 9.148, 9.733], [8.189, 7.62, 11.684], [7.997, 10.326, 7.503], [5.934, 3.531, 6.777], [3.774, 6.914, 6.207], [8.4, 3.169, 9.693], [0.936, 2.83, 10.74], [1.018, 1.823, 12.023], [7.532, 3.424, 6.719], [1.652, 6.076, 12.833], [3.947, 5.738, 8.958], [5.308, 9.598, 5.846], [4.627, 8.132, 5.495], [0.841, 7.464, 6.598], [4.285, 0.281, 5.429], [7.599, 2.154, 10.745], [5.412, 0.835, 10.49], [2.019, 10.138, 9.487], [4.888, 2.51, 14.14], [4.343, 5.45, 5.742], [10.268, 6.915, 9.225], [6.277, 4.948, 10.623], [7.689, 4.583, 9.944], [8.992, 10.167, 11.516], [1.552, 4.182, 11.336], [2.923, 5.778, 10.161], [5.793, 2.132, 12.822], [1.712, 0.873, 5.364], [8.571, 8.866, 10.747], [9.0, 6.029, 13.671], [3.643, 3.132, 21.758], [9.826, 9.861, 15.82], [1.887, 3.042, 18.216], [8.844, 8.379, 23.712], [3.374, 10.32, 19.458], [10.14, 3.128, 23.34], [2.229, 8.38, 22.239], [4.892, 3.128, 23.342], [6.364, 10.128, 21.95], [2.438, 0.266, 13.722], [3.298, 2.146, 13.812], [8.893, 6.627, 21.754], [8.761, 10.308, 19.634], [8.843, 1.381, 23.712], [10.14, 6.627, 23.34], [10.142, 10.127, 23.341], [7.478, 1.378, 22.236], [3.7, 6.467, 19.675], [2.676, 8.308, 19.997], [3.674, 3.006, 19.345], [5.392, 3.569, 10.748], [8.892, 10.127, 21.755], [3.595, 8.381, 23.716], [3.766, 5.354, 16.128], [8.654, 8.31, 15.408], [3.594, 4.885, 23.716], [2.228, 4.881, 22.241], [9.022, 6.627, 19.654], [6.772, 7.163, 14.008], [0.785, 4.878, 23.762], [3.594, 1.381, 23.715], [8.844, 4.88, 23.713], [1.115, 6.63, 21.951], [5.486, 7.043, 19.055], [8.894, 3.128, 21.754], [6.037, 8.377, 23.76], [9.929, 3.412, 17.943], [6.366, 3.128, 21.951], [2.054, 4.973, 15.21], [4.892, 10.127, 23.341], [9.634, 3.392, 15.866], [8.093, 8.425, 20.089], [6.036, 1.378, 23.763], [8.495, 0.375, 14.605], [1.115, 3.128, 21.953], [1.115, 10.13, 21.952], [7.479, 4.878, 22.237], [4.869, 4.692, 19.64], [2.227, 1.38, 22.241], [0.907, 4.893, 18.533], [10.061, 1.447, 19.584], [7.478, 8.379, 22.237], [6.049, 3.265, 16.567], [10.059, 4.791, 19.97], [2.385, 1.44, 20.162], [3.643, 10.13, 21.757], [4.891, 6.628, 23.34], [6.364, 6.628, 21.95], [3.644, 6.631, 21.756], [7.596, 5.014, 20.137], [7.604, 1.352, 20.076], [0.786, 8.379, 23.764], [0.788, 8.334, 15.848], [3.397, 9.807, 15.098], [8.664, 3.179, 19.572], [2.317, 4.871, 20.079], [4.63, 1.282, 19.003], [0.786, 1.378, 23.764], [0.545, 10.466, 14.088], [6.036, 4.877, 23.762], [2.67, 6.111, 17.861], [4.837, 4.05, 14.713], [0.023, 1.451, 16.467], [6.148, 9.512, 12.269], [7.094, 3.372, 18.259], [9.645, 1.115, 12.948], [3.738, 9.093, 17.681], [0.464, 6.575, 14.617], [1.646, 10.412, 18.27], [0.26, 6.911, 18.715], [1.757, 3.785, 13.405], [5.907, 5.412, 16.77], [7.86, 6.276, 15.779], [1.648, 8.248, 17.751], [10.367, 3.068, 14.056], [4.182, 3.618, 17.344], [0.745, 1.547, 18.167], [5.574, 1.707, 15.361], [6.96, 9.329, 14.303], [6.352, 5.512, 18.668], [7.98, 6.344, 17.995], [5.816, 9.136, 15.97], [10.044, 5.349, 16.144]]}, "structure_after_r2SCAN": {"cell_angstrom": [10.5, 10.5, 29.0], "elements": "O Si O Si O O O O O O Si O Si O O O O Si O Si O O O Si O O Si O O O O Si Si Si O O Si O Si O O O O O O O Si Si Si O Si O Si Si O Si O O O O Si O Si Si O O O O O O Si O O Hf O O Hf Hf Hf Hf O Hf O O Hf O Hf Hf Hf Hf O Hf O O O Hf O O Hf Hf O O O O O O O O O O O Hf Hf O O O O O Hf O Hf Hf O Hf Hf O O O Hf O O O O O O O Hf O O O O O O O O O O Yb O Yb O O Yb O Yb Yb O O Ti O Yb Ti O O O", "tags": "011100111010010010100100011001100000111000110001110100000111101111111011211212222112122221111221122112222122121211212221211211122221121111121211111111111111111111111", "positions_angstrom": [[3.092, 1.121, 7.602], [2.726, 9.211, 10.559], [5.447, 5.96, 9.608], [3.939, 9.088, 15.95], [2.183, 6.984, 5.81], [3.866, 6.94, 7.851], [1.755, 2.284, 9.481], [1.912, 7.874, 10.854], [2.846, 10.054, 11.926], [9.058, 6.115, 8.52], [5.917, 2.17, 11.099], [5.565, 9.463, 7.443], [1.804, 0.98, 8.567], [0.175, 6.125, 10.509], [3.583, 2.873, 5.788], [0.832, 9.074, 6.449], [7.522, 4.009, 15.422], [8.568, 6.41, 7.009], [4.306, 8.958, 10.134], [7.041, 9.083, 8.005], [3.903, 4.361, 8.085], [9.576, 8.398, 9.533], [1.005, 6.893, 8.122], [4.42, 4.039, 6.57], [9.868, 6.897, 6.12], [3.545, 7.534, 15.564], [5.566, 9.791, 10.688], [9.535, 0.22, 5.441], [8.294, 2.97, 8.07], [9.859, 2.949, 10.265], [9.118, 10.03, 17.635], [8.001, 0.454, 5.974], [0.483, 0.132, 6.176], [3.167, 1.306, 5.996], [6.786, 10.088, 5.236], [8.024, 4.979, 6.387], [1.683, 6.207, 11.146], [6.634, 5.494, 12.029], [7.566, 6.623, 12.752], [7.524, 7.674, 7.251], [7.779, 2.079, 5.795], [0.487, 0.898, 7.622], [7.0, 9.169, 9.694], [8.095, 7.63, 11.577], [7.997, 10.326, 7.503], [5.934, 3.531, 6.777], [3.774, 6.914, 6.207], [8.376, 3.151, 9.694], [0.916, 2.809, 10.736], [0.955, 1.77, 11.995], [7.532, 3.424, 6.719], [1.57, 6.131, 12.775], [3.947, 5.738, 8.958], [5.308, 9.598, 5.846], [4.627, 8.132, 5.495], [0.841, 7.464, 6.598], [4.285, 0.281, 5.429], [7.541, 2.165, 10.76], [5.355, 0.869, 10.304], [1.977, 10.117, 9.431], [4.644, 2.622, 13.973], [4.343, 5.45, 5.742], [10.258, 6.93, 9.211], [6.269, 4.962, 10.559], [7.705, 4.584, 9.937], [8.933, 10.204, 11.412], [1.514, 4.17, 11.31], [2.93, 5.759, 10.169], [5.555, 2.18, 12.677], [1.712, 0.873, 5.364], [8.522, 8.884, 10.68], [8.85, 6.146, 13.64], [3.195, 3.374, 21.472], [9.57, 10.032, 15.623], [1.495, 3.309, 17.937], [8.395, 8.621, 23.427], [2.986, 10.575, 19.2], [9.692, 3.37, 23.055], [1.781, 8.622, 21.954], [4.444, 3.37, 23.057], [5.916, 10.37, 21.665], [2.138, 0.414, 13.474], [3.079, 2.224, 13.65], [8.444, 6.869, 21.469], [8.32, 10.522, 19.364], [8.395, 1.623, 23.427], [9.692, 6.869, 23.055], [9.693, 10.369, 23.056], [7.029, 1.62, 21.951], [3.276, 6.682, 19.427], [2.248, 8.542, 19.746], [3.243, 3.275, 19.115], [5.365, 3.592, 10.568], [8.444, 10.369, 21.47], [3.146, 8.623, 23.43], [3.483, 5.609, 15.981], [8.356, 8.495, 15.302], [3.146, 5.127, 23.431], [1.78, 5.123, 21.955], [8.625, 6.866, 19.411], [6.583, 7.281, 13.851], [0.336, 5.12, 23.477], [3.146, 1.623, 23.43], [8.396, 5.122, 23.428], [0.667, 6.872, 21.666], [5.027, 7.242, 18.71], [8.446, 3.37, 21.469], [5.589, 8.619, 23.475], [9.526, 3.528, 17.732], [5.917, 3.37, 21.666], [1.792, 5.121, 15.121], [4.443, 10.369, 23.056], [9.383, 3.532, 15.667], [7.647, 8.653, 19.829], [5.588, 1.62, 23.478], [8.243, 0.529, 14.394], [0.667, 3.37, 21.668], [0.667, 10.372, 21.667], [7.03, 5.12, 21.952], [4.454, 4.943, 19.47], [1.779, 1.622, 21.956], [0.451, 5.136, 18.184], [9.637, 1.635, 19.392], [7.029, 8.621, 21.952], [5.742, 3.494, 16.352], [9.628, 5.023, 19.644], [1.927, 1.691, 19.872], [3.195, 10.371, 21.472], [4.443, 6.869, 23.055], [5.916, 6.87, 21.665], [3.196, 6.873, 21.471], [7.185, 5.254, 19.887], [7.176, 1.579, 19.805], [0.338, 8.62, 23.479], [0.492, 8.488, 15.669], [3.084, 10.041, 14.908], [8.269, 3.388, 19.338], [1.89, 5.115, 19.803], [4.2, 1.559, 18.79], [0.338, 1.62, 23.479], [0.268, 10.568, 13.922], [5.588, 5.119, 23.477], [2.282, 6.358, 17.608], [4.519, 4.182, 14.486], [-0.323, 1.624, 16.259], [6.09, 9.622, 12.147], [6.697, 3.607, 18.063], [9.408, 1.26, 12.776], [3.386, 9.343, 17.484], [0.31, 6.693, 14.52], [1.29, 10.641, 18.01], [-0.143, 7.153, 18.489], [1.642, 3.906, 13.391], [5.61, 5.611, 16.48], [7.608, 6.447, 15.649], [1.273, 8.486, 17.597], [10.186, 3.225, 13.882], [3.882, 3.898, 17.171], [0.374, 1.775, 18.011], [5.331, 1.884, 15.23], [6.728, 9.461, 14.195], [5.933, 5.7, 18.441], [7.581, 6.557, 17.786], [5.497, 9.339, 15.802], [9.907, 5.466, 16.124]]}, "run_times": ["melt and quench of 2 cells with the learned potential PET-MAD, 64 runs (165 atoms): 2,220 to 6,643 s each on 4 vCPUs (AMD EPYC, Intel Xeon).", "r²SCAN relaxation in VASP, 127 runs (165 atoms): 1,233 to 15,288 s each on 16 vCPUs (AMD EPYC, Intel Xeon).", "HSE06 single point in VASP, 4 runs (165 atoms): 1,239 to 1,842 s each on 16 vCPUs (AMD EPYC, Intel Xeon)."]}